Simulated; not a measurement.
{"formula": "HfZr2IrAu2Al3", "space_group": "Amm2", "property": "Bader charges", "method": {"name": "r²SCAN, with Bader's analysis of the density", "program": "our DFT code", "known_error": "In our tests on over 100 crystals, our DFT code's and VASP's mean charges of an element differed by 0.01 e in the median, and by about 0.3 e at most, in perchlorates, where our DFT code's match a calculation with all the electrons."}, "notes": ["A Bader charge is not an oxidation state: in a salt it's usually smaller, and in an alloy it also counts how the atoms share the space.", "Our own script averages the atoms' charges, and gives any maximum of the density on a bond between two like atoms of a non-metal or metalloid to those atoms.", "Electrons between the atoms, as in an electride, count as an atom's unless the density has a maximum there.", "The values leave out spin–orbit coupling."], "structure": {"cell": {"a": 4.117, "b": 11.634, "c": 6.768}, "sites": [["Hf", "2a", 0, 0, 0], ["Zr", "4d", 0, 0.2045, 0.3894], ["Ir", "2a", 0, 0, 0.5978], ["Au", "4e", 0.5, 0.1648, 0.093], ["Al", "2b", 0.5, 0, 0.3549], ["Al", "4e", 0.5, 0.1205, 0.7135]], "relaxed_in": "r²SCAN", "starting_structure": "a calculated one from the Open Quantum Materials Database"}, "values": {"mean_charges_e": {"Hf": 1.74, "Zr": 1.69, "Ir": -4.2, "Au": -2.94, "Al": 1.65}, "mean_basin_volumes_Å3": {"Hf": 14.2, "Zr": 14.3, "Ir": 34.5, "Au": 30.5, "Al": 8.0}}, "ground_state": {"method": "r²SCAN", "program": "our DFT code", "energy_above_hull_meV_per_atom": 0, "magnetic_order": "none"}, "run_times": {"this_property": ["Our DFT code, r²SCAN single point with Bader charges (9 atoms, 540 k-points): 47 s on 4 vCPUs (AMD EPYC)."]}}